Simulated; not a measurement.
{"formula": "GeSiO4", "space_group": "P3_121", "property": "vacancy", "of": {"defect": "O vacancy", "site": ["O", "6c", 0.1063, 0.7015, 0.2791], "charge": 0}, "method": {"name": "r²SCAN supercell, relaxed in a fixed cell", "program": "dft", "known_error": "In 25 pure metals the vacancy's energy was 0.3 eV from the measured one on average and up to 1.1 eV off, and O's in twelve oxides 0.8 eV and up to 1.9; no alloy or metallic compound was checked, and of magnetic compounds only two oxides, whose O vacancies were 0.3 and 0.9 eV too high."}, "notes": ["It is in a supercell of 126 atoms that repeats every 12.1 Å.", "In the compound the chemical potential of O is at most its element's, and wherever it is lower, the vacancy costs less by as much.", "Only the neutral defect was calculated, though in a crystal with a gap a charged one may cost less.", "An element's sites are numbered in the order in which the structure lists them.", "The remaining notes are on the crystal's structure and ground state.", "The gap in r²SCAN is typically 20 to 30% too narrow, by our tests."], "structure": {"cell": {"a": 4.95, "c": 11.063}, "sites": [["Ge", "3a", 0.4577, 0, "1/3"], ["Si", "3b", 0.4588, 0, "5/6"], ["O", "6c", 0.1063, 0.7015, 0.2791], ["O", "6c", 0.1254, 0.7195, 0.7867]], "relaxed_in": "r²SCAN", "starting_structure": "an ordered model of a disordered alloy, made by putting other elements into a structure from the Materials Project or the Crystallography Open Database and relaxing it with the learned potential PET-OMat"}, "values": {"formation_energy_with_its_atom_put_in_its_element_eV": 4.31, "the_same_with_no_atom_moved_eV": 5.47, "element_as": "O₂ molecules", "change_of_net_moment_muB": 0.0}, "ground_state": {"method": "r²SCAN", "program": "dft", "energy_above_hull_meV_per_atom": 41, "magnetic_order": "none"}, "notes_on_the_results": {"notes": ["Of the sites that DFT relaxed, the cheapest is O1.", "Relaxing moves the nearest atoms: 1 Si by 0.26 Å inwards; 1 Ge by 0.31 Å inwards. The distances that shorten by 0.4 Å or more, to under 3.6 Å, are 1 Ge–Si from 3.10 to 2.48 Å, 1 Ge–O from 3.97 to 3.40 Å and 1 Ge–O from 4.25 to 3.52 Å.", "The crystal's gap in r²SCAN is 5.27 eV, and the vacancy leaves 2.0 electrons in it, about 0.5 eV above the valence band. Further filled levels lie up to about 0.1 eV above the valence band.", "A learned potential (PET-OMat) gave DFT its first guesses, and found no other low minimum by pushing the atoms around this vacancy. From the undistorted crystal, DFT reached the same energy. Also relaxed: O2, 0.06 eV higher (its largest move is Ge's 0.48 Å, its shortest new contact is Ge–Si at 2.48 Å and its highest filled level lies about 0.5 eV above the valence band)."]}, "run_times": {"this_property": ["The learned potential PET-OMat, relaxations of a supercell with a vacancy (125 atoms, 2 defect positions): 2.9 min on 16 vCPUs (AMD EPYC).", "r²SCAN relaxation in a fixed cell, 5 runs (4 k-points): from 34 s (125 atoms, 5 steps) to 50 s (125 atoms, 7 steps) on 16 vCPUs (AMD EPYC), summing to 3.3 min.", "r²SCAN single point, 13 runs: from 9 s (18 atoms, 84 k-points) to 68 s (125 atoms, 12 k-points) on 16 vCPUs (AMD EPYC), summing to 8.9 min.", "r²SCAN single point (18 atoms, 28 k-points): 13 s on 4 vCPUs (AMD EPYC).", "Together these used 4.1 vCPU-hours.", "Its runs, timed or not, include those on the perfect crystal, but not any shared ones behind its element's energy."]}}